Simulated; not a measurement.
{"formula": "Zr2Cu", "space_group": "C2/m", "property": "relaxed structure and formation energy", "method": {"name": "r²SCAN", "program": "dft", "known_error": "On alloys and other crystals with few anions or none in our tests, it missed measured formation enthalpies by 0.05 eV per atom and volumes by 1.5% on average. Its competing phases and elements may have used one too. Put on one zero, their energies agreed within 0.13 meV per atom in nine of ten, but about one magnetic run in fifty ended in another state."}, "notes": ["A learned potential took the relaxation's first steps, and DFT finished it. No distortion of lower symmetry was looked for, except any that an order of spins or orbitals brings, so the crystal may be unstable against one.", "The hull is built from a list of measured and predicted phases of these elements, in the same method. Most of those were relaxed by a learned potential and then loosely by DFT, which in a few left the potential's cell as it was.", "In our tests the cohesive energies of 22 transition metals missed by 0.4 eV per atom on average, and a compound carries its elements' errors in proportion.", "The states at the Fermi level are averaged over about 0.1 eV.", "A label such as Zr1 counts that element's sites, in the structure's order.", "The formation energy is relative to ω-Zr (lower in r²SCAN than its usual form) and fcc Cu.", "A real form can lie above another if it is made at high pressure or temperature. DFT can also misrank two forms, as r²SCAN puts rutile above anatase, and hcp Co above bcc."], "structure": {"cell": {"a": 10.624, "b": 3.263, "c": 8.146, "beta": 124.12}, "sites": [["Zr", "4i", 0.0744, 0, 0.3406], ["Zr", "4i", 0.3404, 0, 0.9394], ["Cu", "4i", 0.3662, 0, 0.3498]], "relaxed_in": "r²SCAN", "before_relaxation": {"source": "a calculated one from the Materials Project", "space_group": "C2/m", "cell": {"a": 10.623, "b": 3.262, "c": 8.15, "beta": 124.17}, "sites": [["Zr", "4i", 0.0743, 0, 0.3409], ["Zr", "4i", 0.3405, 0, 0.9395], ["Cu", "4i", 0.3658, 0, 0.3491]]}}, "values": {"formation_energy_eV_per_atom": -0.083, "energy_above_hull_meV_per_atom": 45, "cohesive_energy_eV_per_atom": 5.17, "band_gap_eV": 0.0, "states_at_fermi_level_per_eV_per_atom": 0.93, "unenhanced_sommerfeld_coefficient_mJ_per_K2_per_mol_of_atoms": 2.18, "density_g_per_cm3": 6.99, "volume_Å3_per_atom": 19.48, "magnetic_order": "none", "dimensions_of_bonding": 3, "is_polar": false, "nearest_neighbours_Å": {"Cu–Cu": 2.5, "Zr–Cu": 2.69}, "neighbours": {"Zr1": "5 Cu (2 at 2.76, 2 at 2.78 and 1 at 3.06 Å) and 10 Zr at 3.23 to 3.72 Å", "Zr2": "3 Cu (2 at 2.69 and 1 at 3.20 Å) and 10 Zr at 2.95 to 3.65 Å", "Cu": "1 Cu at 2.50 Å and 8 Zr at 2.69 to 3.20 Å"}, "lowest_mixture_of_other_formulas": [{"formula": "Zr7Cu10", "space_group": "Cmce", "share_of_atoms": 0.567, "formation_energy_eV_per_atom": -0.183, "structure_is_from": "the Materials Project"}, {"formula": "Zr", "share_of_atoms": 0.433}], "energy_above_that_mixture_meV_per_atom": 21}, "measured": ["Measured on CuZr2 (I4/mmm): band gap 0 eV (a metal, no gap).", "Measured on Zr2Cu (I4/mmm): formation enthalpy -32.85 kJ/mol (high-temperature calorimetry).", "Measured on Zr2Cu (I4/mmm): formation enthalpy -33 kJ/mol (by calorimetry).", "Measured on Zr2Cu (I4/mmm): volume 19.33 Å³/atom (diffraction)."], "notes_on_the_results": {"notes": ["The crystal lies 45 meV per atom above another structure of this formula, a measured one (COD 1524981) in space group I4/mmm. That structure has a formation energy of −0.128 eV per atom and 19.3 Å³ per atom, and is listed with 3 atoms in its primitive cell. On its own mesh of k-points, that structure's gap is zero in r²SCAN.", "The relaxed crystal is itself among the listed phases, one from the Materials Project, and the Materials Project or the COD lists a sample in its space group.", "No lower state came from starting with parallel or opposed spins."]}, "run_times": {"relaxation_and_ground_state": ["r²SCAN single point, 11 runs (6 atoms): from 11 s (300 k-points, light settings) to 28 s (300 k-points, spin-polarised, light settings) on 4 vCPUs (AMD EPYC), summing to 3.5 min.", "r²SCAN single point, 6 runs (12 atoms, 200 k-points, spin-polarised, light settings): 13 to 22 s each on 16 vCPUs (AMD EPYC), summing to 1.8 min.", "r²SCAN relaxation (6 atoms, 400 k-points, 7 steps): 14 s on 16 vCPUs (AMD EPYC).", "r²SCAN single point with band energies (6 atoms, 400 k-points, bands at 546 k-points): 11 s on 16 vCPUs (AMD EPYC).", "Together these used 49 vCPU-minutes."]}}